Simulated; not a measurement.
{"formula": "Cu3TiO4", "space_group": "P2/m", "property": "relaxed structure and formation energy", "method": {"name": "r²SCAN+U (U = 1.4 eV on Ti)", "program": "dft", "known_error": "On oxides and halides with a U in our tests, it missed measured formation enthalpies by 0.03 eV per atom and volumes by 1% on average. Its competing phases and elements may have used any of our builds. Put on one zero, their energies agreed within 0.13 meV per atom in nine of ten, but about one magnetic run in fifty ended in another state."}, "notes": ["A learned potential took the relaxation's first steps, and DFT finished it. No distortion of lower symmetry was looked for, except any that an order of spins or orbitals brings, so the crystal may be unstable against one.", "The hull is built from a list of measured and predicted phases of these elements, in the same method. Most of those were relaxed by a learned potential and then loosely by DFT, which in a few left the potential's cell as it was.", "The energies of the metals with a U, and of O₂, F₂ and Cl₂, each have a shift that is fitted to measured formation enthalpies.", "A label such as Cu1 counts that element's sites, in the structure's order.", "The formation energy is relative to fcc Cu, Ti's fitted energy and O₂'s fitted energy.", "The relaxed crystal is itself among the listed phases, one from the Materials Project.", "r²SCAN binds monovalent Cu in oxides too weakly against divalent Cu and the metal, by about 0.1 eV for each Cu atom in our test against measurement. So it makes Cu₂O unstable against CuO and Cu, though the real one is stable.", "Its gap is called direct or indirect in the zone of the magnetic cell, which is 4 times as large as the crystal's primitive cell and folds its bands.", "r²SCAN+U can choose the wrong magnetic order, or give one to a crystal that really has none."], "caution": "Some of these results are doubtful; see the notes after them.", "structure": {"cell": {"a": 5.469, "b": 2.961, "c": 5.986, "beta": 108.76}, "sites": [["Cu", "1a", 0, 0, 0], ["Cu", "1e", 0.5, 0.5, 0], ["Cu", "1f", 0, 0.5, 0.5], ["Ti", "1g", 0.5, 0, 0.5], ["O", "2m", 0.1144, 0, 0.3295], ["O", "2n", 0.449, 0.5, 0.69]], "relaxed_in": "r²SCAN+U (U = 1.4 eV on Ti)", "before_relaxation": {"source": "a calculated one from the Alexandria database", "space_group": "P2/m", "cell": {"a": 5.538, "b": 2.983, "c": 6.044, "beta": 108.83}, "sites": [["Cu", "1a", 0, 0, 0], ["Cu", "1e", 0.5, 0.5, 0], ["Cu", "1f", 0, 0.5, 0.5], ["Ti", "1g", 0.5, 0, 0.5], ["O", "2m", 0.1147, 0, 0.3285], ["O", "2n", 0.4518, 0.5, 0.6908]]}}, "values": {"formation_energy_eV_per_atom": -1.603, "energy_above_hull_meV_per_atom": 57, "band_gap_eV": 0.68, "gap_is_direct": false, "least_direct_gap_eV": 0.72, "density_g_per_cm3": 5.47, "volume_Å3_per_atom": 11.47, "magnetic_order": "antiferromagnetic", "kind_of_order_is_decided_in_this_method": true, "net_moment_μB_per_formula_unit": 0.0, "dimensions_of_bonding": 3, "is_polar": false, "nearest_neighbours_Å": {"Cu–O": 1.79, "Ti–O": 1.94}, "neighbours": {"Cu1": "2 O at 1.87 Å (180° apart)", "Cu2": "2 O at 1.79 Å (180° apart)", "Cu3": "6 O (4 at 2.01 and 2 at 2.35 Å) [CuO₆ octahedron, uneven bonds, angles 78 to 102°]", "Ti": "6 O (4 at 1.94 and 2 at 2.03 Å) [TiO₆ octahedron, angles 81 to 99°]", "O1": "3 Cu (1 at 1.87 and 2 at 2.01 Å) and 1 Ti at 2.03 Å", "O2": "2 Cu at 1.79 and 2.35 Å and 2 Ti at 1.94 Å"}, "shortest_distances_of_other_pairs_Å": {"Cu–Cu": 2.96, "Ti–Ti": 2.96, "Cu–Ti": 3.11}, "lowest_mixture_of_other_formulas": [{"formula": "CuO", "space_group": "C2/c", "share_of_atoms": 0.5, "formation_energy_eV_per_atom": -0.845, "structure_is_from": "the Materials Project"}, {"formula": "TiO2", "space_group": "I4_1/amd", "share_of_atoms": 0.375, "formation_energy_eV_per_atom": -3.301, "structure_is_from": "the Materials Project"}, {"formula": "Cu", "share_of_atoms": 0.125}], "energy_above_that_mixture_meV_per_atom": 57}, "measured": ["Measured on Cu3TiO4 (phase not stated): optical gap 2.15 eV ((Ahν)^1/2 plot, UV-Vis DRS Tauc plot)."], "notes_on_the_results": {"notes": ["Through its 2 O, Cu1 shares corners with 4 Cu (Cu–O–Cu 119°) and 2 Ti. Through its 2 O, Cu2 shares corners with 2 Cu (Cu–O–Cu 107°) and 4 Ti. Through its 6 O, Cu3 shares edges with 2 Cu and 4 Ti, and corners with 6 Cu (Cu–O–Cu 107 to 119°). Through its 6 O, Ti shares edges with 4 Cu and 2 Ti, and corners with 6 Cu.", "Another structure of this formula, one from the Materials Project in space group Pnnm, lies 21 meV per atom below the crystal. That structure has a formation energy of −1.624 eV per atom and 11.7 Å³ per atom, and is listed with 16 atoms in its primitive cell. On its own mesh of k-points, that structure's gap is 0.7 eV in r²SCAN+U (a full calculation may find another magnetic order, and a gap that differs by about 1 eV).", "The TiO₂ in the mixture lies 8 meV per atom below its usual form, which is in space group P4_2/mnm (COD 9001681).", "In its magnetic order, a distortion shifts atoms by up to 0.04 Å, which is averaged out in the structure that is given.", "Occupations of the d shells' natural orbitals, out of 1 for each spin, with U = 1.4 eV on Ti: Ti, 0.30, 0.29, 0.18, 0.17, 0.14 in both spins.", "The crystal has moments on Cu, which has no U, and in our tests on such compounds the gap in r²SCAN+U was typically a third of HSE06's."]}, "run_times": {"relaxation_and_ground_state": ["The learned potential PET-MAD, first guess at the structure, which DFT may not use (8 atoms): 16 s on 4 vCPUs (AMD EPYC).", "r²SCAN+U single point, 13 runs (8 atoms): from 9 s (200 k-points, light settings) to 16 s (280 k-points, spin-polarised, light settings) on 4 vCPUs (AMD EPYC), summing to 2.7 min.", "r²SCAN+U single point, 16 runs (spin-polarised): from 7 s (16 atoms, 105 k-points, light settings) to 48 s (32 atoms, 120 k-points) on 16 vCPUs (AMD EPYC), summing to 3.6 min.", "r²SCAN+U relaxation, 2 runs (spin-polarised): 9 s (8 atoms, 200 k-points, 6 steps) and 63 s (32 atoms, 60 k-points, 7 steps) on 16 vCPUs (AMD EPYC).", "r²SCAN+U single point with band energies, 2 runs (32 atoms, 120 k-points, spin-polarised): 59 s (bands at 29 k-points) and 2.0 min (bands at 203 k-points) on 16 vCPUs (AMD EPYC).", "Together these used 2.3 vCPU-hours."]}}